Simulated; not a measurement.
{"formula": "Pb2MgPuO6", "space_group": "P2_1/c", "property": "Bader charges", "method": {"name": "r²SCAN+U (U = 1 eV on Pu), with Bader's analysis of the density", "program": "our DFT code", "known_error": "In our tests on over 100 crystals, our DFT code's and VASP's mean charges of an element differed by 0.01 e in the median, and by about 0.3 e at most, in perchlorates, where our DFT code's match a calculation with all the electrons."}, "notes": ["Sites are numbered by element in the order of the structure's list, and are given only where an element's atoms differ by 0.05 e or more.", "A Bader charge is not an oxidation state: in a salt it's usually smaller, and in an alloy it also counts how the atoms share the space.", "Our own script averages the atoms' charges, and gives any maximum of the density on a bond between two like atoms of a non-metal or metalloid to those atoms.", "The values leave out spin–orbit coupling.", "The remaining notes are on the crystal's structure and ground state.", "r²SCAN+U can choose the wrong magnetic order, or give one to a crystal that really has none."], "caution": "The crystal's structure or ground state is in some doubt; see the notes after the results.", "structure": {"cell": {"a": 5.759, "b": 5.735, "c": 10.179, "beta": 123.17}, "sites": [["Pb", "4e", 0.2112, 0.0427, 0.7375], ["Mg", "2a", 0, 0, 0], ["Pu", "2d", 0.5, 0, 0.5], ["O", "4e", 0.1829, 0.025, 0.2444], ["O", "4e", 0.2135, 0.6953, 0.0133], ["O", "4e", 0.3254, 0.2213, 0.0223]], "relaxed_in": "r²SCAN+U (U = 1 eV on Pu)", "starting_structure": "a calculated one from the Alexandria database"}, "values": {"mean_charges_e": {"Pb": 1.39, "Mg": 1.77, "Pu": 2.63, "O": -1.2}, "charges_of_unlike_sites_e": {"O1": -1.28, "O2": -1.2, "O3": -1.12}, "mean_basin_volumes_Å3": {"Pb": 20.5, "Mg": 4.8, "Pu": 13.5, "O": 13.6}}, "ground_state": {"method": "r²SCAN+U", "program": "our DFT code", "energy_above_hull_meV_per_atom": 136, "magnetic_order": "ferromagnetic", "kind_of_order_is_decided_in_this_method": false}, "notes_on_the_results": {"notes": ["The remaining notes are on the crystal's structure and ground state.", "The ground state's moments on plutonium are the spins alone, without the orbital moments that spin–orbit coupling brings. The real moments on plutonium, and their order, may be quite different, or they may vanish.", "The magnetic order is undecided, since the lowest states are too close to rank with confidence."]}, "run_times": {"this_property": ["Our DFT code, r²SCAN+U single point with Bader charges (20 atoms, 160 k-points, spin-polarised): 80 s on 16 vCPUs (Intel Xeon)."]}}